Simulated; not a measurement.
{"formula": "Y12Co5Sb", "space_group": "Immm", "property": "Mössbauer parameters", "of": {"nucleus": "121Sb"}, "method": {"name": "r²SCAN", "program": "dft", "known_error": "In our tests its isomer shifts missed 16 measured ones by 0.5 mm/s on average, and its quadrupole couplings missed 83 measured ones of various elements, three of them Sb's, by 10% in the median."}, "notes": ["The parameters are for atoms at rest. Velocities are for the γ ray of 37.13 keV. The coupling is eQVzz, for the ground level's tabulated quadrupole moment Q of −543 mb (Stone, IAEA, INDC(NDS)-0833, 2021).", "The hyperfine field rests on the calculated magnetic order, leaves out its orbital and dipolar parts, and isn't given as a value. At Sb in Pd₂MnSb it was 15% too large (Phys. Rev. C 13, OSTI 7362589).", "The isomer shift is against InSb, from the density at the nucleus by a straight line that is fitted to the measured shifts of 16 sites. In our tests that line put InSb itself at +0.47 mm/s, and not at zero. How well it ranks similar crystals hasn't been tested.", "Spin–orbit coupling is left out, which can move the gradients at and beside Sb. In our tests it moved some heavy elements' by next to nothing, and Bi's in Bi₂Se₃ by over half.", "The gradients are those of the magnetic state, whose order, uneven filling of the orbitals or slight distortion can give a site a gradient or an asymmetry that the structure's symmetry forbids.", "The remaining notes are on the crystal's structure and ground state.", "r²SCAN can give a metal moments that are too large, or that the real one lacks, and can choose the wrong order."], "caution": "The crystal's structure or ground state is in some doubt; see the notes after the results.", "values": {"sites": {"Sb": {"isomer_shift_mm_per_s": 1.56, "quadrupole_coupling_mm_per_s": -1.38, "Vzz_1e21_V_per_m2": 3.15, "asymmetry": 0.4, "Vzz_axis": "along b", "contact_hyperfine_field_T": null}}}, "structure": {"cell": {"a": 9.442, "b": 9.561, "c": 9.92}, "sites": [["Y", "8l", 0, 0.198, 0.2104], ["Y", "8m", 0.3052, 0, 0.3131], ["Y", "8n", 0.2878, 0.1821, 0], ["Co", "2a", 0, 0, 0], ["Co", "4g", 0, 0.3822, 0], ["Co", "4j", 0.5, 0, 0.109], ["Sb", "2c", 0.5, 0.5, 0]], "relaxed_in": "r²SCAN", "starting_structure": "a calculated one from the Alexandria database"}, "ground_state": {"method": "r²SCAN", "program": "dft", "energy_above_hull_meV_per_atom": 0, "magnetic_order": "antiferromagnetic", "kind_of_order_is_decided_in_this_method": false}, "notes_on_the_results": {"notes": ["At Sb the calculation gives a contact hyperfine field of size 2.9 T.", "By Löwdin's projections, Sb's valence shell holds 1.56 s and 4.00 p electrons, of which the p orbital along the axis of Vzz holds 1.34 electrons, and the two across it 1.33 each on average. These counts move charge from anions to cations, so they compare only between sites with like neighbours, and to about 0.03 electron. In our tests an imbalance of under 0.2 electron followed the gradient poorly. In a few test crystals an s electron was worth about −19 mm/s of shift, and a p electron +1.", "The remaining notes are on the crystal's structure and ground state.", "The magnetic order is undecided, since the lowest states are too close to rank with confidence."]}, "run_times": {"this_property": ["r²SCAN single point with electric field gradients, 2 runs (36 atoms, spin-polarised): 3.8 min (54 k-points) and 7.3 min (108 k-points) on 16 vCPUs (AMD EPYC).", "r²SCAN single point (36 atoms, 96 k-points, spin-polarised): 6.2 min on 16 vCPUs (AMD EPYC).", "Together these used 4.6 vCPU-hours."]}}